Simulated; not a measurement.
{"series": "Exchange of X in MoX3 with H2, in the gas", "what_changes": "the ligand X", "about": "These values are gathered from the members' own records, and the series may have further members that aren't given here. A pair of members is compared in the methods that have both. The methods disagree on it if two put it in opposite orders, each by more than any stated margin, and it's otherwise too close to tell if one is within that margin. Signs are counted likewise. A percentage is null where the mean size is within the margin. Agreement between methods doesn't show that they're right.", "quantities": [{"quantity": "the reaction's enthalpy at 298 K, in kJ/mol", "methods_and_checks": ["Single points, in Gaussian bases, on PBE0-D3(BJ) structures, with shared vibrational and spin–orbit terms. CCSD(T) is in a triple-zeta basis, with MP2's correction to quadruple zeta. A member may never have been made. The check that follows covers only the members that are marked as within it. On 30 measured exchange enthalpies (nearly all the mean, per ligand, of replacing all of a centre's halides, methyls or hydrides with HF or water), ωB97M-V is off by a mean of 5 kJ/mol (11%), and passes the marks that were set beforehand."], "members": [{"member": "MoI3 (X = I)", "ωB97M-V": 143.8, "PBE0-D3(BJ)": 153.2, "r²SCAN-D4": 155.8, "ωB97M(2)": 163.6, "CCSD(T)": 157.9}, {"member": "Mo(acac)3 (X = acac, acetylacetonato)", "ωB97M-V": 188.3, "PBE0-D3(BJ)": 172.9, "r²SCAN-D4": 195.9, "ωB97M(2)": 199.7}, {"member": "Mo(thd)3 (X = thd, 2,2,6,6-tetramethyl-3,5-heptanedionato)", "ωB97M-V": 204.4, "PBE0-D3(BJ)": 186.9, "r²SCAN-D4": 208.4, "ωB97M(2)": 214.4}, {"member": "Mo(Me-amd)3 (X = Me-amd, N,N'-dimethylacetamidinato)", "ωB97M-V": 132.4, "PBE0-D3(BJ)": 124.8, "r²SCAN-D4": 138.0, "ωB97M(2)": 144.1}, {"member": "Mo(iPr-amd)3 (X = iPr-amd, N,N'-diisopropylacetamidinato)", "ωB97M-V": 176.6, "PBE0-D3(BJ)": 154.0, "r²SCAN-D4": 167.1, "ωB97M(2)": 183.2}], "agreement": {"margin": 4.0, "all methods": {"on_each_member's_sign": {"agree": 5, "disagree": 0}, "on_each_pair's_order": {"agree": 9, "disagree": 0, "too_close_to_tell": 1}}, "PBE0-D3(BJ) against ωB97M-V": {"on_each_member's_sign": {"agree": 5, "disagree": 0}, "on_each_pair's_order": {"agree": 9, "disagree": 0, "too_close_to_tell": 1}, "mean_difference": -10.7, "mean_absolute_difference_as_percent_of_the_mean_size": 8.6, "mean_absolute_difference_in_changes_between_members_as_percent_of_their_mean_size": 39.2}, "r²SCAN-D4 against ωB97M-V": {"on_each_member's_sign": {"agree": 5, "disagree": 0}, "on_each_pair's_order": {"agree": 10, "disagree": 0}, "mean_difference": 3.94, "mean_absolute_difference_as_percent_of_the_mean_size": 4.6, "mean_absolute_difference_in_changes_between_members_as_percent_of_their_mean_size": 24.7}, "ωB97M(2) against ωB97M-V": {"on_each_member's_sign": {"agree": 5, "disagree": 0}, "on_each_pair's_order": {"agree": 10, "disagree": 0}, "mean_difference": 11.9, "mean_absolute_difference_as_percent_of_the_mean_size": 7.0, "mean_absolute_difference_in_changes_between_members_as_percent_of_their_mean_size": 14.9}}}, {"quantity": "the saddle point's enthalpy over the separate reactants at 298 K, in kJ/mol", "methods_and_checks": ["Single points, in Gaussian bases, on PBE0-D3(BJ) structures, with shared vibrational and spin–orbit terms. CCSD(T) is in a triple-zeta basis, with MP2's correction to quadruple zeta. A member may never have been made. The check that follows covers only the members that are marked as within it. A check on 9 measured activation energies (of β-hydride elimination from alkyls of B, Al and Ga, and of the decay of SiH4, Si2H6 and GeH4) missed its marks, as only 5 gave a saddle in PBE0. With ωB97M-V added for such saddles, 9 of the same cases give one, and ωB97M-V is off by a mean of 10 kJ/mol (6.3%), and most on Si2H6, whose saddle lies under its products. Its changes between like molecules are 83% off, and too few are clear for a verdict. Any complex of the two reactants isn't calculated here. Where a Lewis acid meets a base such as NH3 or H2O, the barrier from their complex can be higher by 100 kJ/mol or more."], "members": [{"member": "Mo(acac)3 (X = acac, acetylacetonato)", "note": "In enthalpy the saddle lies below the separate products, so parting those takes more than this barrier. Oxidative addition followed by reductive elimination, a common path on a centre with d electrons to spare, wasn't searched.", "ωB97M-V": 138.6, "PBE0-D3(BJ)": 124.6, "r²SCAN-D4": 130.3, "ωB97M(2)": 143.5}, {"member": "Mo(thd)3 (X = thd, 2,2,6,6-tetramethyl-3,5-heptanedionato)", "note": "In enthalpy the saddle lies below the separate products, so parting those takes more than this barrier. Oxidative addition followed by reductive elimination, a common path on a centre with d electrons to spare, wasn't searched.", "ωB97M-V": 138.8, "PBE0-D3(BJ)": 125.6, "r²SCAN-D4": 132.6, "ωB97M(2)": 145.2}, {"member": "Mo(Me-amd)3 (X = Me-amd, N,N'-dimethylacetamidinato)", "note": "Oxidative addition followed by reductive elimination, a common path on a centre with d electrons to spare, wasn't searched.", "ωB97M-V": 152.4, "PBE0-D3(BJ)": 141.4, "r²SCAN-D4": 143.3, "ωB97M(2)": 156.2}, {"member": "Mo(iPr-amd)3 (X = iPr-amd, N,N'-diisopropylacetamidinato)", "note": "In enthalpy the saddle lies below the separate products, so parting those takes more than this barrier. Oxidative addition followed by reductive elimination, a common path on a centre with d electrons to spare, wasn't searched.", "ωB97M-V": 102.4, "PBE0-D3(BJ)": 98.4, "r²SCAN-D4": 98.7, "ωB97M(2)": 106.1}], "agreement": {"margin": 4.0, "all methods": {"on_each_member's_sign": {"agree": 4, "disagree": 0}, "on_each_pair's_order": {"agree": 5, "disagree": 0, "too_close_to_tell": 1}}, "PBE0-D3(BJ) against ωB97M-V": {"on_each_member's_sign": {"agree": 4, "disagree": 0}, "on_each_pair's_order": {"agree": 5, "disagree": 0, "too_close_to_tell": 1}, "mean_difference": -10.6, "mean_absolute_difference_as_percent_of_the_mean_size": 7.9, "mean_absolute_difference_in_changes_between_members_as_percent_of_their_mean_size": 21.4}, "r²SCAN-D4 against ωB97M-V": {"on_each_member's_sign": {"agree": 4, "disagree": 0}, "on_each_pair's_order": {"agree": 5, "disagree": 0, "too_close_to_tell": 1}, "mean_difference": -6.82, "mean_absolute_difference_as_percent_of_the_mean_size": 5.1, "mean_absolute_difference_in_changes_between_members_as_percent_of_their_mean_size": 12.2}, "ωB97M(2) against ωB97M-V": {"on_each_member's_sign": {"agree": 4, "disagree": 0}, "on_each_pair's_order": {"agree": 5, "disagree": 0, "too_close_to_tell": 1}, "mean_difference": 4.7, "mean_absolute_difference_as_percent_of_the_mean_size": 3.5, "mean_absolute_difference_in_changes_between_members_as_percent_of_their_mean_size": 6.1}}}]}